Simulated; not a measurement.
{"formula": "RhSiTe3", "space_group": "R-3", "property": "spin–orbit splittings at the band edges", "method": {"name": "r²SCAN with spin–orbit coupling", "program": "dft", "known_error": "In our tests on 11 semiconductors with no atom heavier than tellurium, r²SCAN's split-off energies were typically 5% under the measured ones (in Carrier and Wei, arXiv:cond-mat/0403409), while its gaps are usually too narrow, and its spin splittings have had only one test against measurement (Sakano et al., arXiv:1205.3005)."}, "notes": ["The bands, and so the gap, were made self-consistent with spin–orbit coupling, with no atom moved.", "The crystal has an inversion, which with time reversal keeps every level twofold, so no band's spins are split.", "Coordinates of k are in the reciprocal axes of the conventional cell.", "The remaining notes are on the crystal's structure and ground state.", "Without spin–orbit coupling, a narrow gap in r²SCAN+rVV10 of a compound of Sb, Te, Hg or Tl can be too wide as well as too narrow.", "With spin–orbit coupling a gap in r²SCAN+rVV10 is usually too narrow, so it needn't be nearer the real one than the gap without."], "structure": {"cell": {"a": 6.754, "c": 20.093}, "sites": [["Rh", "6c", 0, 0, 0.1654], ["Si", "6c", 0, 0, 0.4435], ["Te", "18f", 0.0039, 0.3718, 0.4196]], "relaxed_in": "r²SCAN+rVV10", "starting_structure": "a calculated one from the Alexandria database"}, "values": {"r²SCAN_gap_without_the_coupling_eV": 0.54, "r²SCAN_gap_with_the_coupling_eV": 0.33, "valence_top_at": "Γ", "conduction_bottom_at": "near k = (0.18, 0.23, 1.18)", "valence_spin_splitting_meV": 0, "valence_spin_splitting_coefficient_α_eV_Å": 0, "conduction_spin_splitting_meV": 0, "conduction_spin_splitting_coefficient_α_eV_Å": 0}, "ground_state": {"method": "r²SCAN+rVV10", "program": "dft", "energy_above_hull_meV_per_atom": 31, "magnetic_order": "none"}, "notes_on_the_results": {"notes": ["Without the coupling, neither edge is a threefold level that lies clear of the other bands, so no split-off energy is given."]}, "run_times": {"this_property": ["r²SCAN single point, 2 runs (10 atoms): 6 s (50 k-points) and 14 s (196 k-points) on 4 vCPUs (AMD EPYC).", "r²SCAN single point with band energies (10 atoms, 98 k-points, bands at 91 k-points): 10 s on 16 vCPUs (AMD EPYC).", "r²SCAN single point with band energies, 4 runs (10 atoms, 98 k-points): from 12 s (bands at 15 k-points) to 20 s (bands at 60 k-points) on 4 vCPUs (AMD EPYC), summing to 62 s.", "r²SCAN+SOC single point with band energies (10 atoms, 4×4×4 k-mesh, with a search for the band edges over many further k-points): 19 s on 16 vCPUs (AMD EPYC).", "Together these used 13 vCPU-minutes."]}}